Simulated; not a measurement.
{"formula": "MnPd7", "space_group": "Cmmm", "property": "surface energy and work function", "of": {"face": "(0 4 1)", "termination": "MnPd7, with MnPd7 at 2.26 Å beneath it as cut"}, "method": {"name": "r²SCAN on a slab", "program": "dft", "known_error": "In our r²SCAN tests on four faces of Fe and Ni, work functions were 0.25 to 1.0 eV too low, and Fe's mean surface energy matched measurement; other magnets' are untested."}, "notes": ["The slab was started in the crystal's magnetic order, and no other was tried at the face.", "The surface stress is rough: in our test on one face of a metal, it went from 0.8 to 1.9 N/m with the mesh and the thickness.", "The moments are sizes, for each element's outermost atoms, however deep those lie. Each is within a sphere whose radius is about 0.4 of its atom's shortest bond, so a change in that bond at the face changes the value by that alone.", "The cut breaks 34.0 Pd–Pd (2.75 to 2.81 Å) and 11.3 Mn–Pd (2.73 to 2.76 Å) bonds per nm², for the two new faces together.", "The slab is bare and stoichiometric. A learned potential (PET-OMat) chose its cut and starting positions, from which r²SCAN relaxed it. A reconstruction may have been missed, and no other thickness was tried.", "The remaining notes are on the crystal's structure and ground state.", "r²SCAN can give a metal moments that are too large, or that the real one lacks, and can choose the wrong order."], "structure": {"cell": {"a": 5.518, "b": 11.062, "c": 3.913}, "sites": [["Mn", "2a", 0, 0, 0], ["Pd", "2b", 0.5, 0, 0], ["Pd", "4i", 0, 0.2464, 0], ["Pd", "8q", 0.2491, 0.1241, 0.5]], "relaxed_in": "r²SCAN", "starting_structure": "a guess, made by putting other elements into another crystal's structure, and relaxing or resizing it with learned potentials", "slab": {"atoms": 40, "thickness_A": 11.3, "surface_cell": {"a": 5.52, "b": 9.97, "gamma": 73.9}}}, "values": {"surface_energy_J_per_m2": 1.52, "work_function_eV": 5.0, "tensile_surface_stress_averaged_over_directions_N_per_m": 2.0, "outer_atoms_move_out_from_slab_middle_A": {"Pd": -0.02, "Mn": -0.06}, "moment_within_spheres_of_topmost_atoms_μB": {"Pd": 0.26, "Mn": 4.28}, "their_moment_within_spheres_in_the_crystal_μB": {"Pd": 0.34, "Mn": 4.2}}, "ground_state": {"method": "r²SCAN", "program": "dft", "energy_above_hull_meV_per_atom": 3, "magnetic_order": "ferromagnetic"}, "run_times": {"this_property": ["The learned potential PET-OMat, first guess at the structure, which DFT may not use (8 atoms): 7 s on 4 vCPUs (Intel Xeon).", "The learned potential PET-OMat, screening and relaxations of candidate slabs, 3 runs (at most 96 atoms): from 42 s (1 face) to 2.6 min (13 faces) on 16 vCPUs, summing to 4.1 min.", "r²SCAN relaxation in a fixed cell, 5 runs (spin-polarised, cell with vacuum, 4 steps): from 60 s (16 atoms, 70 k-points) to 4.1 min (48 atoms, 30 k-points) on 16 vCPUs (Intel Xeon), summing to 13 min.", "r²SCAN single point, 9 runs (spin-polarised): from 20 s (8 atoms, 1,764 k-points) to 5.4 min (40 atoms, 60 k-points, cell with vacuum) on 16 vCPUs, summing to 17 min.", "Together these used 9.0 vCPU-hours.", "These runs were for 5 cuts of its faces together."]}}